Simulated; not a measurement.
{"formula": "Tl2SrTe2", "space_group": "R-3m", "property": "Bader charges", "method": {"name": "r²SCAN+rVV10, with Bader's analysis of the density", "program": "our DFT code", "known_error": "In our tests on over 100 crystals, our DFT code's and VASP's mean charges of an element differed by 0.01 e in the median, and by about 0.3 e at most, in perchlorates, where our DFT code's match a calculation with all the electrons."}, "notes": ["A Bader charge is not an oxidation state: in a salt it's usually smaller, and in an alloy it also counts how the atoms share the space.", "Our own script averages the atoms' charges, and gives any maximum of the density on a bond between two like atoms of a non-metal or metalloid to those atoms.", "The values leave out spin–orbit coupling.", "The remaining notes are on the crystal's structure and ground state.", "The gap in r²SCAN+rVV10 is typically 20 to 30% too narrow, by our tests.", "With spin–orbit coupling a gap in r²SCAN+rVV10 is usually too narrow, so it needn't be nearer the real one than the gap without."], "values": {"mean_charges_e": {"Tl": 0.37, "Sr": 1.47, "Te": -1.11}, "mean_basin_volumes_Å3": {"Tl": 31.7, "Sr": 20.9, "Te": 47.9}}, "structure": {"cell": {"a": 4.721, "c": 27.992}, "sites": [["Tl", "6c", 0, 0, 0.2033], ["Sr", "3a", 0, 0, 0], ["Te", "6c", 0, 0, 0.402]], "relaxed_in": "r²SCAN+rVV10", "starting_structure": "a calculated one from the Alexandria database"}, "ground_state": {"method": "r²SCAN+rVV10", "program": "our DFT code", "energy_above_hull_meV_per_atom": 27, "magnetic_order": "none"}, "run_times": {"this_property": ["Our DFT code, r²SCAN+rVV10 single point with Bader charges (5 atoms, 256 k-points): 24 s on 4 vCPUs (Intel Xeon)."]}}